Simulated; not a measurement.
{"formula": "CsCeCdSe3", "space_group": "Cmcm", "property": "band gap", "method": {"name": "HSE06, without phonons or spin–orbit coupling", "program": "dft", "known_error": "We have no test on such magnets, and in our tests on 44 magnetic insulators of 3d metals HSE06 missed the measured gap by 0.7 eV on average."}, "notes": ["Whether the gap is direct is judged in the zone of the magnetic cell, which is twice as large as the crystal's primitive cell and folds its bands.", "The remaining notes are on the crystal's structure and ground state.", "r²SCAN leaves the 4f electron of trivalent Ce at the Fermi level, which can make an insulator a metal. A partly filled 4f shell has several states in r²SCAN, and a calculation can end in one that is up to 0.1 eV per atom above the lowest.", "r²SCAN+rVV10 can choose the wrong magnetic order, or give one to a crystal that really has none."], "structure": {"cell": {"a": 4.396, "b": 15.705, "c": 11.422}, "sites": [["Cs", "4c", 0, 0.2573, 0.25], ["Ce", "4a", 0, 0, 0], ["Cd", "4c", 0, 0.5404, 0.25], ["Se", "4c", 0, 0.9396, 0.25], ["Se", "8f", 0, 0.3761, 0.5527]], "relaxed_in": "r²SCAN+rVV10", "starting_structure": "a measured one from the Crystallography Open Database"}, "values": {"band_gap_eV": 3.11, "gap_type": "direct", "least_direct_gap_eV": 3.11}, "measured": ["Measured: band gap 2.4 eV (orthorhombic)."], "ground_state": {"method": "r²SCAN+rVV10", "program": "dft", "energy_above_hull_meV_per_atom": 0, "band_gap_eV": 1.09, "magnetic_order": "antiferromagnetic"}, "run_times": {"this_property": ["HSE06 single point with band energies (24 atoms, 12 k-points, bands at 6 k-points, spin-polarised): 36 min on 32 vCPUs (AMD EPYC)."]}}